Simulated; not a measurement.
{"formula": "AlPSe3S", "space_group": "P1", "property": "surface energy and band edges", "of": {"face": "(1 1 0)", "terminations": ["Se, with half a plane of Se at 0.18 Å and AlP at 2.35 Å beneath it as cut", "half a plane of Se, with S at 0.21 Å beneath it as cut"]}, "method": {"name": "r²SCAN+rVV10 on a slab", "program": "dft"}, "notes": ["The cut isn't flat, but goes round some atoms.", "The cut breaks 2.0 Al–Se (2.41 Å) and 2.0 P–Se (2.21 Å) bonds per nm², for the two new faces together.", "The slab's two sides differ, so its energy and stress are their means, and any pair of numbers is in the order of the terminations.", "The slab is bare and stoichiometric. A learned potential (PET-OMat) chose its cut.", "The remaining notes are on the crystal's structure and ground state.", "The gap in r²SCAN+rVV10 is typically 20 to 30% too narrow, by our tests."], "caution": "Some of these results are doubtful; see the notes after them.", "structure": {"cell": {"a": 5.7, "b": 5.774, "c": 6.051, "alpha": 61.62, "beta": 62.75, "gamma": 89.98}, "sites": [["Al", "1a", 0, 0, 0], ["P", "1a", 0.7588, 0.2481, 0.5092], ["Se", "1a", 0.1212, 0.1493, 0.2516], ["Se", "1a", 0.4078, 0.8826, 0.7619], ["Se", "1a", 0.6384, 0.5944, 0.2527], ["S", "1a", 0.8559, 0.345, 0.7494]], "relaxed_in": "r²SCAN+rVV10", "starting_structure": "a calculated one from the Open Quantum Materials Database", "slab": {"atoms": 42, "thickness_A": 21.3, "surface_cell": {"a": 6.05, "b": 8.11, "gamma": 90.9}}}, "values": {"mean_surface_energy_J_per_m2": null, "ionisation_energy_eV": null, "electron_affinity_eV": null}, "ground_state": {"method": "r²SCAN+rVV10", "program": "dft", "energy_above_hull_meV_per_atom": 10, "magnetic_order": "none"}, "notes_on_the_results": {"notes": ["As cut, the slab has an electric field inside, from a polar cut or from charge that passes between its sides, and it wasn't relaxed. Another termination of this face needn't have one. Such a field tilts a slab's levels, and makes its energy depend on its thickness. So its figures are unreliable, and none is given as a value."], "on_the_method": {"known_error": "None applies, since it gives no value."}}, "run_times": {"this_property": ["The learned potential PET-OMat, first guess at the structure, which DFT may not use (6 atoms): 9 s on 4 vCPUs (Intel Xeon).", "The learned potential PET-OMat, screening and relaxations of candidate slabs, 6 runs (at most 128 atoms): from 61 s (1 face) to 2.6 min (12 faces) on 16 vCPUs, summing to 9.4 min.", "r²SCAN+rVV10 single point, 39 runs: from 6 s (12 atoms, 64 k-points) to 4.8 min (84 atoms, 36 k-points, cell with vacuum) on 16 vCPUs, summing to 38 min.", "r²SCAN+rVV10 single point, 7 runs: from 10 s (6 atoms, 96 k-points) to 16 s (12 atoms, 54 k-points) on 4 vCPUs (AMD EPYC), summing to 80 s.", "r²SCAN+rVV10 relaxation in a fixed cell, 6 runs (cell with vacuum): from 26 s (30 atoms, 6 k-points, 8 steps) to 64 s (48 atoms, 4 k-points, 8 steps) on 16 vCPUs (AMD EPYC), summing to 4.3 min.", "r²SCAN+rVV10 single point with band energies, 3 runs (cell with vacuum): from 68 s (42 atoms, 12 k-points, bands at 22 k-points) to 2.2 min (72 atoms, 9 k-points, bands at 20 k-points) on 16 vCPUs (AMD EPYC), summing to 4.7 min.", "r²SCAN+rVV10 single point with band energies, 2 runs (6 atoms, bands at 1 k-point): 8 s (48 k-points) and 10 s (4×4×4 k-mesh) on 4 vCPUs (AMD EPYC).", "HSE06 single point with band energies (6 atoms, 4×4×4 k-mesh, bands at 2 k-points): 15 s on 16 vCPUs (AMD EPYC).", "HSE06 single point, 3 runs (cell with vacuum): from 44 s (30 atoms, 4 k-points) to 87 s (48 atoms, 4 k-points) on 16 vCPUs (AMD EPYC), summing to 3.3 min.", "Together these used 16 vCPU-hours.", "These runs were for 12 cuts of its faces together."]}}